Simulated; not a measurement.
{"material": "AlN with Zn on 8.33% of the cation sites and Zr on 8.33% of the cation sites, as a (0001) film at +1% biaxial strain", "series": ["AlN with 4 X on cation sites and 4 Zr on cation sites, in a cell of 48 formula units, as a film at +1% strain: the element X changes", "AlN with 4 Zn on cation sites and 4 X on cation sites, in a cell of 48 formula units, as a film at +1% strain: the element X changes", "AlN with 4 Zn on cation sites and 4 Zr on cation sites, in a cell of 48 formula units, as a film: the strain changes", "AlN with n Zn on cation sites and n Zr on cation sites, in a cell of 48 formula units, as a film at +1% strain: the number n changes"], "method": "Plane-wave PAW DFT in our DFT code, with static nuclei, in a neutral periodic cell of 48 formula units, Al40Zn4Zr4N48. Structures were searched with the learned potential PET-MAD, which also proposed the steps, and relaxed on r²SCAN+rVV10's forces at the k-point (¼, ¼, ¼). Values in r²SCAN, PBEsol and LDA are each relaxed again in that functional, on its own lattice, and HSE06's are single points on the r²SCAN+rVV10 structures. Energies, gaps and charges are taken on four k-points that include Γ, after a search for lower electronic states, which also tries spin in the main method, and in the others if the gap is narrow. A gap is between the last filled and the first empty level there, a defect's included. The smooth cutoff is centred at 570 eV, or 510 eV in HSE06. The film is a bulk cell with no surfaces, whose plane is held at this strain from the same composition's stress-free wurtzite phase (positive is tensile). Its height is free. The cations are in one fixed quasi-random arrangement. Coordinations are Hoppe's effective ones, with their weighted bond lengths. The dopants' and vacancies' sites aren't searched again in the reversed state, so it can differ in energy. Uniform reversal is a climbing elastic band on which the columns of atoms along c are held in step. The atoms are otherwise free. A barrier is its top over the starting state. That top wasn't tested for a second unstable direction, so a lower way may lie beside it. The polarisation is half the charge that a reversal moves along c, by Berry phases. Those phases, and the images' and the reversed state's energies, are at (¼, ¼, ¼). The steepest slope is the field along c at which the band's own path would run downhill throughout. Nothing is relaxed in a field, so it only estimates the intrinsic coercive field. Real films switch by nuclei and moving walls, at lower fields. The free path holds no atoms, and its barrier depends on the cell's size. It was searched with PET-MAD, on which its way between the saddles rests. The other methods have only the saddle that is highest in the main one.", "known_errors": ["The checks against measurements give mean differences, for r²SCAN+rVV10 unless another method is named. Our marks were set beforehand. A value's is in brackets, and changes between compositions or stresses have to be within 50% of their size, with 80% going the right way.", "The polarisation, against the remanent one of AlScN, AlBN, AlYN, AlGdN, GaScN and ZnMgO films: 7% off on 15 values (mark 10%); the changes are 37% off; 6 of 6 go the right way. This met our marks.", "The steepest slope of a uniform reversal's energy against its polarisation, in stress-free cells, against alloy films' coercive fields: 4.0 times as large on 9 values (mark 50%). This missed our marks. In clamped AlScN it's 6 times. Films switch by nuclei and moving walls.", "That slope's relative changes, against those of coercive fields: the changes are 39% off; 12 of 14 go the right way. This met our marks.", "Barriers have no measured values. Other dopants weren't checked, nor the effects of vacancies.", "VASP's r²SCAN+rVV10 differs by 1% on 6 barriers (of 228 meV per formula unit on average).", "In undoped crystals, on 24 barriers (of 409 meV per formula unit on average), the differences from the RPA are 3% for r²SCAN+rVV10, 4% for r²SCAN, 8% for PBEsol, 4% for LDA and 2% for HSE06.", "The free path is searched twice, the second time harder, and the lower sound one is kept. ", "Our DFT code warns that the Berry phases' mesh is coarse, but 2×2×4 k-points changed 7 polarisations by 0.2% at most.", "Another quasi-random arrangement of the dopants changed 12 uniform barriers by 4% on average, and 19 meV per formula unit at most."], "starting_state": {"r²SCAN+rVV10": {"a_A": 3.196, "c_A": 4.975, "c_over_a": 1.557, "mean_u": 0.3886, "least_and_most_buckling_of_a_column_A": [0.31, 0.62], "volume_per_cation_site_A3": 22.01, "by_element": {"Al": {"coordination": 4.0, "bond_A": 1.903, "bader_charge_e": 2.5}, "Zn": {"coordination": 3.9, "bond_A": 2.048, "bader_charge_e": 1.09}, "Zr": {"coordination": 4.0, "bond_A": 2.065, "bader_charge_e": 2.3}, "N": {"coordination": 3.9, "bond_A": 1.922, "bader_charge_e": -2.36}}, "mean_stress_in_the_plane_GPa": 4.0}, "gap_eV": {"r²SCAN+rVV10": 2.67, "HSE06": 3.5}}, "uniform_reversal": {"by the layered hexagonal structure": {"motion": "Each buckled layer flattens, and buckles the other way.", "barrier_meV_per_formula_unit": {"r²SCAN+rVV10": 292.0, "r²SCAN": 297.8, "PBEsol": 257.3, "LDA": 261.8, "HSE06": 288.8}, "polarisation_uC_per_cm2": {"r²SCAN+rVV10": 120.0, "r²SCAN": 120.0, "PBEsol": 118.6, "LDA": 120.3}, "steepest_slope_as_a_field_there_and_back_MV_per_cm": {"r²SCAN+rVV10": [26.8, 27.0], "r²SCAN": [27.1, 27.2], "PBEsol": [23.9, 24.1], "LDA": [24.6, 24.9]}, "reversed_state's_energy_meV_per_formula_unit": {"r²SCAN+rVV10": -0.3, "r²SCAN": 0.0, "PBEsol": -0.6, "LDA": -1.1}, "r²SCAN+rVV10": {"anions'_mean_travel_against_the_cations_A": 1.101, "effective_charge_of_an_anion_over_that_travel_e": -3.0, "images": {"charge_switched_uC_per_cm2": [0.0, 7.9, 19.1, 35.6, 60.1, 89.6, 120.5, 150.2, 180.1, 204.7, 221.2, 232.1, 240.1], "energy_meV_per_formula_unit": [0.0, 14.8, 53.5, 113.9, 194.7, 265.2, 292.0, 266.7, 195.5, 113.6, 52.6, 14.4, -0.3], "largest_force_left_eV_per_A": 0.04}}, "top": {"r²SCAN+rVV10": {"a_A": 3.196, "c_A": 4.486, "c_over_a": 1.403, "mean_u": 0.4996, "least_and_most_buckling_of_a_column_A": [0.0, 0.04], "volume_per_cation_site_A3": 19.84, "by_element": {"Al": {"coordination": 3.6, "bond_A": 1.856, "bader_charge_e": 2.52}, "Zn": {"coordination": 3.7, "bond_A": 1.971, "bader_charge_e": 1.12}, "Zr": {"coordination": 4.2, "bond_A": 2.033, "bader_charge_e": 2.3}, "N": {"coordination": 3.6, "bond_A": 1.873, "bader_charge_e": -2.39}}, "mean_stress_in_the_plane_GPa": -21.5}, "gap_eV": {"r²SCAN+rVV10": 2.18, "HSE06": 2.92}}}}, "lowest_free_path_found": {"search": "PET-MAD relaxed 10 paths, towards 1 reversed state. The one that was kept, by its r²SCAN+rVV10 top, began as the route by the layered hexagonal structure, taken by single columns. It has 19 high summits in PET-MAD, of which r²SCAN+rVV10 refined 1.", "barrier_meV_per_formula_unit": {"r²SCAN+rVV10": 80.6, "r²SCAN": 78.0, "PBEsol": 77.3, "LDA": 79.9, "HSE06": 78.2}, "r²SCAN+rVV10": {"barrier_eV_per_cell": 3.87, "barrier_over_the_lowest_uniform_one": 0.28, "columns_at_the_top": {"under a fifth of the way": 12, "on their way": 2, "over four fifths of the way": 10}}, "top": {"r²SCAN+rVV10": {"a_A": 3.196, "c_A": 5.011, "c_over_a": 1.568, "mean_u": 0.4882, "least_and_most_buckling_of_a_column_A": [-0.6, 0.63], "volume_per_cation_site_A3": 22.17, "by_element": {"Al": {"coordination": 3.9, "bond_A": 1.895, "bader_charge_e": 2.5}, "Zn": {"coordination": 3.7, "bond_A": 2.022, "bader_charge_e": 1.09}, "Zr": {"coordination": 4.0, "bond_A": 2.066, "bader_charge_e": 2.31}, "N": {"coordination": 3.8, "bond_A": 1.912, "bader_charge_e": -2.37}}, "mean_stress_in_the_plane_GPa": 2.0}, "gap_eV": {"r²SCAN+rVV10": 2.18, "HSE06": 2.93}}}, "changes": {"from": "AlN with Zn on 8.33% of the cation sites and Zr on 8.33% of the cation sites, as a (0001) film at 0% biaxial strain", "the barrier to uniform reversal by the layered hexagonal structure, in meV per formula unit": {"r²SCAN+rVV10": -66.0, "r²SCAN": -64.5, "PBEsol": -64.3, "LDA": -67.3, "HSE06": -64.8, "methods_agree_on_the_sign": "yes"}, "the barrier on the lowest free path found, in meV per formula unit": {"r²SCAN+rVV10": -6.6, "r²SCAN": -5.5, "PBEsol": -8.4, "LDA": -8.9, "HSE06": -6.0, "methods_agree_on_the_sign": "yes"}, "the polarisation that reverses by the layered hexagonal structure, in μC/cm²": {"r²SCAN+rVV10": -5.2, "r²SCAN": -5.0, "PBEsol": -5.4, "LDA": -5.5, "methods_agree_on_the_sign": "yes"}}, "r²SCAN+rVV10_structure_at_the_top_by_the_layered_hexagonal_structure": {"cell_A": [[9.589, 0.0, 0.0], [0.0, 11.072, 0.0], [0.0, 0.0, 8.971]], "fractional_positions": {"Al": "0.0027 0.9993 0.9701; 0.1663 0.2452 0.9710; 0.0007 0.1625 0.2202; 0.1665 0.4110 0.2081; 0.9955 0.9995 0.4741; 0.1606 0.2460 0.4730; 0.0004 0.1643 0.7238; 0.1620 0.4095 0.7375; 0.0021 0.5031 0.9593; 0.1657 0.7562 0.9489; 0.0037 0.6729 0.2202; 0.1663 0.9254 0.2300; 0.9993 0.5022 0.4869; 0.1628 0.7558 0.4935; 0.9999 0.6675 0.7241; 0.1666 0.9243 0.7143; 0.3308 0.0024 0.9703; 0.4983 0.2466 0.9627; 0.3318 0.1683 0.2275; 0.4985 0.4030 0.2130; 0.5066 0.2432 0.4793; 0.3312 0.1654 0.7152; 0.3350 0.4961 0.9635; 0.4973 0.7539 0.9448; 0.4975 0.9307 0.2225; 0.5004 0.7573 0.4987; 0.5000 0.9257 0.7221; 0.8345 0.2475 0.9575; 0.6650 0.1602 0.2117; 0.6704 0.9992 0.4739; 0.8321 0.2456 0.4872; 0.6675 0.1614 0.7312; 0.8367 0.4148 0.7238; 0.6643 0.4985 0.9492; 0.8367 0.7509 0.9573; 0.8356 0.9220 0.2132; 0.6696 0.4986 0.4960; 0.8365 0.7533 0.4879; 0.6694 0.6695 0.7228; 0.8333 0.9198 0.7309", "Zn": "0.3340 0.0035 0.4724; 0.5036 0.4079 0.7303; 0.3313 0.6674 0.7247; 0.6653 0.9976 0.9713", "Zr": "0.3260 0.6694 0.2168; 0.3357 0.4922 0.4909; 0.8377 0.4128 0.2225; 0.6662 0.6730 0.2224", "N": "0.0000 0.0020 0.2210; 0.1615 0.2485 0.2199; 0.9967 0.1648 0.4752; 0.1511 0.4094 0.4731; 0.9982 0.0014 0.7233; 0.1638 0.2473 0.7241; 0.9990 0.1661 0.9690; 0.1644 0.4143 0.9710; 0.0160 0.5104 0.2201; 0.1546 0.7634 0.2221; 0.0000 0.6659 0.4797; 0.1581 0.9175 0.4748; 0.0009 0.4998 0.7263; 0.1583 0.7574 0.7209; 0.0021 0.6671 0.9647; 0.1656 0.9180 0.9698; 0.3298 0.0054 0.2078; 0.5015 0.2410 0.2204; 0.3316 0.1800 0.4712; 0.5177 0.4079 0.4584; 0.3313 0.0024 0.7351; 0.5010 0.2373 0.7220; 0.3317 0.1699 0.9719; 0.5016 0.4150 0.9827; 0.3332 0.4843 0.2183; 0.4962 0.7688 0.2221; 0.3328 0.6764 0.4662; 0.5061 0.9169 0.4763; 0.3256 0.4921 0.7270; 0.5079 0.7553 0.7217; 0.3316 0.6651 0.9747; 0.4914 0.9140 0.9681; 0.6692 0.9983 0.2359; 0.8334 0.2361 0.2210; 0.6712 0.1652 0.4742; 0.8357 0.4158 0.4780; 0.6703 0.9992 0.7093; 0.8344 0.2501 0.7240; 0.6683 0.1736 0.9689; 0.8353 0.4174 0.9686; 0.6550 0.4938 0.2215; 0.8461 0.7573 0.2220; 0.6671 0.6661 0.4781; 0.8353 0.9144 0.4735; 0.6761 0.5039 0.7241; 0.8344 0.7510 0.7234; 0.6662 0.6668 0.9670; 0.8420 0.9126 0.9707"}}, "run_times": ["one route's r²SCAN+rVV10 relaxations and elastic bands in our DFT code, with starts and steps from PET-MAD (96 atoms): 684 s on 8 vCPUs (AMD EPYC 9755).", "a search for paths with PET-MAD, and its r²SCAN+rVV10 saddles in our DFT code, 2 runs (96 atoms): 2,398 to 7,345 s each on 16 vCPUs (AMD EPYC 9755, Intel Xeon 6975P-C).", "r²SCAN+rVV10 single points in our DFT code, with a search for lower electronic states and Bader charges (96 atoms): 353 s on 8 vCPUs (AMD EPYC 9755).", "the phases, bands and saddle relaxed again in r²SCAN, in our DFT code, with steps from PET-MAD (96 atoms): 354 s on 8 vCPUs (AMD EPYC 9755).", "r²SCAN single points in our DFT code, with a search for lower electronic states (96 atoms): 167 s on 8 vCPUs (AMD EPYC 9755).", "the phases, bands and saddle relaxed again in PBEsol, in our DFT code, with steps from PET-MAD (96 atoms): 384 s on 8 vCPUs (AMD EPYC 9755).", "PBEsol single points in our DFT code, with a search for lower electronic states (96 atoms): 44 s on 8 vCPUs (AMD EPYC 9755).", "the phases, bands and saddle relaxed again in LDA, in our DFT code, with steps from PET-MAD (96 atoms): 298 s on 8 vCPUs (AMD EPYC 9755).", "LDA single points in our DFT code, with a search for lower electronic states (96 atoms): 36 s on 8 vCPUs (AMD EPYC 9755).", "HSE06 single points in our DFT code, with a search for lower electronic states (96 atoms): 26 s on one H100.", "r²SCAN+rVV10 single points in our DFT code, with a search for lower electronic states and Berry phases (96 atoms): 381 s on 8 vCPUs (AMD EPYC 9755).", "r²SCAN single points in our DFT code, with a search for lower electronic states and Berry phases (96 atoms): 333 s on 8 vCPUs (AMD EPYC 9755).", "PBEsol single points in our DFT code, with a search for lower electronic states and Berry phases (96 atoms): 91 s on 8 vCPUs (AMD EPYC 9755).", "LDA single points in our DFT code, with a search for lower electronic states and Berry phases (96 atoms): 70 s on 8 vCPUs (AMD EPYC 9755)."]}